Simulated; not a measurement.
{"material": "amorphous Ge₁₄S₄₇Se₂₃Te₁₆", "nominal_atomic_percent": {"Ge": 14.0, "S": 47.0, "Se": 23.0, "Te": 16.0}, "how_its_cells_were_made": "A learned potential (a NEP) cooled 6 melts of about 100 atoms (starting temperature 1200 K) at 0.7 K/ps, under 0.3 GPa, and another, PET-MAD, annealed them. VASP, in r²SCAN+rVV10 without spin, then relaxed each glass's atoms and volume at 0 K. The melts were cooled under a load, which was chosen to bring six trial glasses near their measured densities. So fast a quench leaves more disorder than a real glass has, and the composition may really crystallise or unmix.", "cell": "Number 4 of 6. One cell's values scatter about the glass's.", "atoms_in_the_cell": {"Ge": 14, "S": 47, "Se": 23, "Te": 16}, "structure": {"method": "A learned potential's quench, last relaxed in r²SCAN+rVV10 by our DFT code.", "cubic_cell_side_angstrom": 14.346, "positions_angstrom": {"Ge": [[2.45, 1.44, 8.48], [2.5, 8.39, 7.8], [0.96, 11.17, 2.55], [9.79, 13.87, 4.71], [13.0, 5.37, 2.01], [3.36, 14.13, 12.48], [9.84, 0.76, 8.09], [12.44, 13.01, 6.92], [1.32, 13.86, 6.6], [5.08, 10.62, 8.29], [7.52, 12.56, 6.91], [0.37, 12.79, 14.0], [1.87, 5.87, 2.98], [0.38, 10.73, 5.9]], "S": [[9.53, 12.41, 13.77], [6.88, 11.18, 1.85], [7.14, 9.3, 4.72], [1.94, 9.5, 9.64], [9.81, 2.65, 9.28], [2.23, 11.96, 5.86], [13.5, 11.22, 7.69], [10.26, 14.12, 2.54], [2.34, 6.28, 8.38], [2.44, 9.47, 2.48], [14.02, 10.94, 0.72], [6.06, 5.04, 8.95], [14.28, 7.04, 2.72], [2.04, 2.71, 13.31], [13.42, 3.59, 6.36], [7.92, 14.06, 8.52], [8.97, 1.39, 12.68], [4.07, 10.08, 3.61], [1.63, 1.15, 12.0], [4.59, 8.77, 7.14], [11.29, 9.15, 10.03], [0.51, 14.33, 1.27], [13.54, 2.96, 8.34], [2.7, 1.21, 6.24], [14.29, 3.62, 1.48], [9.05, 9.66, 4.22], [13.83, 5.54, 6.21], [4.39, 1.59, 9.63], [7.69, 13.16, 4.79], [13.6, 10.92, 3.99], [8.28, 10.52, 7.52], [10.88, 1.84, 2.59], [7.13, 10.35, 9.22], [1.21, 13.97, 8.83], [3.54, 3.8, 12.53], [4.91, 7.33, 11.2], [3.07, 6.2, 1.11], [5.31, 12.41, 6.98], [12.54, 11.34, 11.69], [11.42, 2.16, 0.66], [4.5, 0.66, 14.2], [10.8, 12.14, 5.7], [11.26, 4.88, 3.27], [7.32, 6.56, 8.26], [13.71, 14.32, 5.64], [9.21, 6.0, 8.77], [3.09, 6.41, 4.7]], "Se": [[6.43, 11.19, 12.23], [9.8, 3.14, 13.87], [3.24, 11.32, 9.58], [4.77, 13.96, 10.52], [3.81, 8.87, 12.39], [10.18, 5.15, 6.93], [1.27, 3.6, 3.25], [6.4, 2.28, 6.63], [8.35, 7.15, 1.7], [1.21, 3.39, 9.1], [11.71, 13.94, 8.94], [4.8, 4.9, 1.71], [2.45, 12.04, 13.13], [0.96, 8.49, 5.97], [11.98, 5.8, 14.19], [13.03, 13.36, 12.41], [4.98, 4.1, 7.3], [10.17, 1.55, 5.86], [0.75, 8.2, 13.24], [5.3, 9.8, 13.88], [11.7, 7.38, 11.23], [7.49, 13.02, 13.21], [2.03, 13.32, 2.51]], "Te": [[10.28, 7.21, 3.6], [5.92, 2.28, 4.17], [9.22, 11.06, 1.85], [5.63, 2.62, 13.29], [6.03, 6.05, 12.91], [5.58, 5.91, 3.94], [0.2, 6.62, 9.52], [7.92, 2.45, 10.81], [9.08, 8.62, 13.96], [11.78, 7.03, 6.41], [10.08, 10.74, 11.66], [0.97, 6.0, 12.05], [8.63, 6.47, 12.17], [7.7, 4.02, 3.05], [5.98, 8.71, 2.57], [12.5, 8.21, 13.63]]}}, "density": {"method": "The volume that VASP's r²SCAN+rVV10 gave after the learned potential's quench.", "known_error": "It was about 4% under the measured density in 32 chalcogenide glasses and films.", "g_per_cm3": 3.59}, "thermal_conductivity": {"method": "Calculated by the harmonic theory of Allen and Feldman, in r²SCAN+rVV10 without spin, by our plane-wave PAW DFT code. That relaxed the cell's atoms again at its volume, to 0.003 eV/Å, and found its force constants by perturbation theory, at 300 eV and Γ. They were interpolated to 4×4×4 wavevectors, with the long-ranged forces of the Born charges. A mode's diffusivity sums its couplings to the others by the heat flux, and we gave that sum's delta function a Gaussian's standard deviation of 0.47 meV, which is four spacings of the lower half of the modes. The modes have Bose–Einstein statistics, and the structure is frozen at every temperature. Anharmonicity, the long free paths of sound waves, any electrons' heat and a film's interfaces are left out.", "known_error": "It usually reads low, and it failed its check on changes. For about 35 chalcogenide glasses and films at room temperature, it gave a median of about 0.75 of the measured value, and 0.6 to 1.15 for eight in ten. Most bulk selenides read about 0.7, as did Ge₂Sb₂Te₅, the best-measured film, while one laboratory's films and two Te-rich glasses mostly read high. It followed the changes among bulk Ge–Ga–Se glasses, but among like tellurides it did worse than assuming none. Other temperatures are unchecked, and many such glasses soften or crystallise below 600 K.", "at_300_k_w_per_m_k": 0.137, "along_x_y_and_z_at_300_k_w_per_m_k": [0.154, 0.123, 0.135], "by_temperature_w_per_m_k": {"100 K": 0.123, "150 K": 0.131, "200 K": 0.134, "250 K": 0.136, "300 K": 0.137, "400 K": 0.139, "500 K": 0.139, "600 K": 0.14}}, "dielectric_response": {"method": "Perturbation theory in r²SCAN+rVV10 by our DFT code, on one shifted k-point, with the ions' part from the harmonic modes at Γ. One soft mode can dominate that part in a cell.", "known_error": "These weren't checked against measurements, and defect levels in a quenched cell's gap can inflate them. In 99 chalcogenide cells the electronic constant was a median 6% above that of a method in VASP, and the static one 9%. In this cell, the program warned that the k-points may be too few for this response.", "electronic_dielectric_constant": 7.23, "static_dielectric_constant": 10.9, "mean_born_charges_e": {"Ge": 2.68, "S": -0.93, "Se": -0.45, "Te": 1.04}}, "run_times": ["r²SCAN+rVV10 relaxation, perturbation theory with a field and Allen–Feldman sums in our DFT code (100 atoms): 797 s on 16 vCPUs (AMD EPYC)."]}